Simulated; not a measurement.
{"material": "amorphous SiO₂/largely crystalline HfO₂ with an oxide layer of 75% Ta and 25% Mo", "family": "dipole layers between amorphous silica and largely crystalline hafnia", "design": {"dopant": "Mo", "codopant": "Ta", "share": 75}, "added_cations_1e14_per_cm2": {"Mo": 1.81, "Ta": 5.44}, "method": "Learned potentials made this structure. NEP89 quenched the two films, and PET-MAD relaxed them, and then, with every mass set to 25 u, melted the middle of the stack at 5000 K, held it at 3200 K for 4.5 ps, cooled it to 1400 K in 9 ps and then to 100 K, and relaxed it. r²SCAN at 500 eV (PAW, Γ point, dipole correction) then relaxed it for up to 12 steps, towards 0.12 eV/Å. Atoms tagged 0 stayed where the potentials put them, and those tagged 2 moved as one body. The undoped stacks' and crystalline oxides' values were calculated beforehand in the DFT code, with the same PAW files. A threshold shift is the vacuum step of a blank, which is the same stack with a layer of HfO₂, less this stack's.", "check_against_measurements": "This method missed its check: for six elements, differences between mean shifts were 0.32 V off, where 0.25 was allowed and predicting no change gives 0.44. That supports a large change's direction, and not its size. The other quantities are unchecked. No measured shift was compared for Mo.", "limits": "There is no silicon channel, gate metal or fixed charge, and the layer was put at the interface by hand. The potentials have no explicit long-range electrostatics. PET-MAD's energies favour large dipoles more than r²SCAN's do, so it probably exaggerates differences between layers. The slab's free faces can set its gap. The melt's height is fixed by an assumed volume for each oxide, which the added thickness mostly repeats.", "note": "This is one small glass. Its step scatters from glass to glass by 0.6 to 1.2 V, depending on the layer, so only the mean of many is a prediction. A state's shares are as the DFT code divides it among the atoms, and another division would give other shares.", "zero_of_the_shifts": "The blank only adds HfO₂ to HfO₂, which should shift nothing, yet its vacuum step lies 0.26 ± 0.05 V from that of the stack with no layer, for an unknown cause. So the zero of these shifts is unsure by about that much, and those from the blank were mostly more negative than the measured ones.", "threshold_shift_of_all_cells_V": {"mean": -0.332, "standard_error": 0.071, "cells": 123, "mean_from_the_stack_with_no_layer": -0.061}, "r2SCAN": {"vacuum_step_hafnia_less_silica_eV": -0.82, "slab_gap_eV": 2.273, "highest_filled_state_shares": {"O": 0.95, "Si": 0.0, "Hf": 0.05, "Ta": 0.0, "Mo": 0.0}, "lowest_empty_state_shares": {"O": 0.38, "Si": 0.0, "Hf": 0.02, "Ta": 0.06, "Mo": 0.54}, "threshold_shift_V": -0.187, "largest_force_left_eV_per_angstrom": 0.551, "dopants": {"Mo": {"effective_coordination_number": 4.15, "oxygen_bond_angstrom": 1.8, "share_of_its_oxygens_on_Si": 0.11, "share_of_its_oxygens_on_Hf": 0.33}, "Ta": {"effective_coordination_number": 4.72, "oxygen_bond_angstrom": 1.911, "share_of_its_oxygens_on_Si": 0.3, "share_of_its_oxygens_on_Hf": 0.26}}, "Si_O_Si_bridges": 44, "oxygens_on_one_Si": 8, "O_O_bonds": 0}, "structure_from_the_learned_potentials": {"cell_angstrom": [10.5, 10.5, 30.0], "elements": "O Si O Si O O O O O O Si O Si O O O O Si O Si O O O Si O O Si O O O O Si Si Si O O Si O Si O O O O O O O Si Si Si O Si O Si Si O Si O O O O Si O Si Si O O O O O O Si O O Hf O O Hf Hf Hf Hf O Hf O O Hf O Hf Hf Hf Hf O Hf O O O Hf O O Hf Hf O O O O O O O O O O O Hf Hf O O O O O Hf O Hf Hf O Hf Hf O O O Hf O O O O O O O Hf O O O O O O O O O O O O O O O O O O Ta O O Mo Ta Ta O Mo O O O Ta O Ta O O O Ta", "tags": "01110011101001001010010001100110000011100011000111010000011110111111101121121222211212222111122112211222212212121121222121121112222112111112121111111111111111111111111111111", "positions_angstrom": [[3.092, 1.121, 7.609], [0.965, 9.368, 10.369], [5.539, 5.906, 9.377], [6.458, 8.612, 11.046], [2.183, 6.984, 5.818], [3.866, 6.94, 7.858], [1.951, 2.089, 9.729], [10.415, 8.212, 9.953], [3.33, 3.296, 11.663], [9.058, 6.115, 8.527], [3.515, 9.586, 11.851], [5.565, 9.463, 7.45], [1.804, 0.98, 8.574], [5.584, 4.915, 17.296], [3.583, 2.873, 5.795], [0.832, 9.074, 6.456], [9.643, 2.649, 10.327], [8.568, 6.41, 7.016], [1.911, 9.971, 9.203], [7.041, 9.083, 8.012], [3.903, 4.361, 8.092], [10.368, 5.739, 10.624], [1.005, 6.893, 8.129], [4.42, 4.039, 6.578], [9.868, 6.897, 6.127], [6.868, 7.029, 11.332], [7.454, 0.902, 12.017], [9.535, 0.22, 5.448], [8.294, 2.97, 8.077], [1.061, 2.041, 12.132], [4.834, 8.875, 11.2], [8.001, 0.454, 5.981], [0.483, 0.132, 6.183], [3.167, 1.306, 6.004], [6.786, 10.088, 5.243], [8.024, 4.979, 6.394], [3.783, 4.837, 11.747], [7.532, 4.416, 10.282], [10.086, 5.758, 12.216], [7.524, 7.674, 7.258], [7.779, 2.079, 5.802], [0.487, 0.898, 7.63], [6.979, 8.872, 9.559], [8.772, 4.978, 12.902], [7.997, 10.326, 7.51], [5.934, 3.531, 6.784], [3.774, 6.914, 6.214], [8.129, 2.954, 9.768], [2.453, 2.021, 11.281], [3.354, 0.685, 11.542], [7.532, 3.424, 6.726], [5.402, 4.896, 11.763], [3.947, 5.738, 8.965], [5.308, 9.598, 5.854], [4.627, 8.132, 5.502], [0.841, 7.464, 6.605], [4.285, 0.281, 5.436], [7.253, 1.758, 10.573], [7.261, 9.766, 11.853], [0.011, 0.095, 10.789], [10.183, 1.548, 11.417], [4.343, 5.45, 5.75], [10.356, 6.718, 9.312], [6.422, 5.56, 10.676], [0.817, 5.019, 12.934], [5.174, 7.486, 16.348], [3.323, 5.451, 13.179], [3.181, 5.62, 10.402], [8.994, 1.277, 12.467], [1.712, 0.873, 5.371], [10.235, 7.839, 14.252], [1.321, 3.658, 15.172], [3.724, 3.214, 22.75], [6.694, 8.531, 19.416], [2.56, 3.213, 19.199], [8.925, 8.46, 24.705], [1.145, 8.758, 19.235], [10.222, 3.209, 24.333], [2.31, 8.461, 23.232], [4.974, 3.209, 24.335], [6.445, 10.209, 22.943], [6.526, 1.434, 19.24], [4.797, 1.209, 15.171], [8.974, 6.708, 22.747], [9.186, 10.353, 20.667], [8.924, 1.462, 24.705], [10.222, 6.708, 24.333], [10.223, 10.208, 24.334], [7.559, 1.459, 23.229], [1.36, 4.994, 19.414], [2.564, 8.353, 20.82], [4.012, 3.172, 20.625], [7.857, 3.261, 19.055], [8.974, 10.208, 22.748], [3.676, 8.462, 24.708], [6.612, 4.901, 19.438], [0.437, 6.828, 19.184], [3.675, 4.966, 24.709], [2.309, 4.962, 23.233], [4.023, 6.742, 20.618], [3.089, 6.267, 18.693], [0.866, 4.96, 24.755], [3.675, 1.462, 24.708], [8.925, 4.961, 24.706], [1.197, 6.711, 22.944], [6.617, 9.638, 15.057], [8.975, 3.21, 22.747], [6.118, 8.458, 24.753], [10.338, 8.603, 20.797], [6.447, 3.209, 22.944], [10.38, 1.644, 20.878], [4.973, 10.208, 24.334], [1.335, 1.521, 19.455], [7.862, 8.481, 21.095], [6.118, 1.459, 24.756], [5.143, 8.429, 20.893], [1.196, 3.21, 22.946], [1.196, 10.211, 22.945], [7.56, 4.959, 23.23], [7.8, 1.532, 21.054], [2.309, 1.461, 23.233], [9.342, 6.774, 20.634], [3.275, 5.649, 15.926], [7.559, 8.46, 23.23], [3.998, 10.172, 20.559], [2.587, 5.088, 21.066], [0.037, 3.311, 18.824], [3.724, 10.211, 22.749], [4.973, 6.709, 24.333], [6.445, 6.709, 22.942], [3.725, 6.712, 22.749], [7.786, 4.854, 21.133], [5.119, 5.008, 20.825], [0.867, 8.46, 24.757], [6.84, 6.047, 14.996], [2.572, 1.455, 21.102], [9.134, 3.255, 20.614], [0.589, 9.228, 17.056], [10.337, 4.946, 20.795], [0.867, 1.459, 24.757], [7.865, 10.271, 19.199], [6.118, 4.958, 24.755], [5.084, 1.395, 20.803], [2.556, 10.34, 19.102], [7.134, 3.106, 14.91], [8.851, 7.667, 15.081], [0.161, 9.38, 14.318], [5.388, 3.183, 19.147], [5.427, 6.824, 18.956], [1.904, 0.675, 14.994], [1.2, 4.986, 17.335], [5.388, 10.126, 19.043], [10.003, 7.3, 12.735], [0.674, 1.656, 17.012], [3.729, 9.433, 13.475], [7.058, 7.968, 15.737], [2.086, 8.88, 11.476], [8.886, 0.684, 15.603], [4.402, 6.164, 17.264], [0.244, 3.557, 16.822], [7.98, 4.674, 14.623], [0.905, 6.844, 14.875], [3.562, 10.478, 15.013], [7.929, 6.583, 19.269], [6.598, 1.256, 13.309], [0.043, 10.434, 19.151], [0.207, 0.045, 15.894], [7.429, 8.328, 17.428], [1.924, 5.303, 14.474], [3.594, 9.497, 16.372], [9.238, 4.425, 15.998], [6.636, 1.364, 17.098], [6.98, 1.097, 15.324]]}, "structure_after_r2SCAN": {"cell_angstrom": [10.5, 10.5, 30.0], "elements": "O Si O Si O O O O O O Si O Si O O O O Si O Si O O O Si O O Si O O O O Si Si Si O O Si O Si O O O O O O O Si Si Si O Si O Si Si O Si O O O O Si O Si Si O O O O O O Si O O Hf O O Hf Hf Hf Hf O Hf O O Hf O Hf Hf Hf Hf O Hf O O O Hf O O Hf Hf O O O O O O O O O O O Hf Hf O O O O O Hf O Hf Hf O Hf Hf O O O Hf O O O O O O O Hf O O O O O O O O O O O O O O O O O O Ta O O Mo Ta Ta O Mo O O O Ta O Ta O O O Ta", "tags": "01110011101001001010010001100110000011100011000111010000011110111111101121121222211212222111122112211222212212121121222121121112222112111112121111111111111111111111111111111", "positions_angstrom": [[3.092, 1.121, 7.609], [0.896, 9.394, 10.336], [5.539, 5.916, 9.343], [6.318, 8.641, 11.002], [2.183, 6.984, 5.818], [3.866, 6.94, 7.858], [1.937, 2.055, 9.768], [10.321, 8.3, 9.82], [3.237, 3.304, 11.728], [9.058, 6.115, 8.527], [3.406, 9.557, 11.885], [5.565, 9.463, 7.45], [1.804, 0.98, 8.574], [5.896, 5.855, 16.942], [3.583, 2.873, 5.795], [0.832, 9.074, 6.456], [9.596, 2.684, 10.327], [8.568, 6.41, 7.016], [1.895, 9.975, 9.203], [7.041, 9.083, 8.012], [3.903, 4.361, 8.092], [10.533, 5.862, 10.588], [1.005, 6.893, 8.129], [4.42, 4.039, 6.578], [9.868, 6.897, 6.127], [6.741, 7.069, 11.332], [7.269, 0.994, 11.887], [9.535, 0.22, 5.448], [8.294, 2.97, 8.077], [0.942, 2.041, 12.158], [4.689, 8.88, 11.119], [8.001, 0.454, 5.981], [0.483, 0.132, 6.183], [3.167, 1.306, 6.004], [6.786, 10.088, 5.243], [8.024, 4.979, 6.394], [3.782, 4.824, 11.752], [7.543, 4.478, 10.242], [10.191, 6.053, 12.154], [7.524, 7.674, 7.258], [7.779, 2.079, 5.802], [0.487, 0.898, 7.63], [6.961, 8.854, 9.55], [8.816, 5.258, 12.618], [7.997, 10.326, 7.51], [5.934, 3.531, 6.784], [3.774, 6.914, 6.214], [8.104, 3.008, 9.742], [2.37, 2.016, 11.349], [3.238, 0.666, 11.656], [7.532, 3.424, 6.726], [5.41, 4.817, 11.704], [3.947, 5.738, 8.965], [5.308, 9.598, 5.854], [4.627, 8.132, 5.502], [0.841, 7.464, 6.605], [4.285, 0.281, 5.436], [7.164, 1.816, 10.433], [7.013, 9.872, 11.789], [-0.054, 0.123, 10.755], [10.079, 1.553, 11.402], [4.343, 5.45, 5.75], [10.348, 6.774, 9.272], [6.396, 5.577, 10.656], [0.818, 5.365, 13.036], [5.397, 8.276, 15.687], [3.406, 5.565, 13.13], [3.194, 5.602, 10.396], [8.822, 1.276, 12.374], [1.712, 0.873, 5.371], [10.476, 8.262, 14.021], [1.564, 3.906, 14.908], [3.89, 4.02, 22.291], [6.852, 9.36, 19.001], [2.738, 3.969, 18.697], [9.09, 9.266, 24.246], [1.338, 9.477, 18.806], [10.387, 4.015, 23.874], [2.476, 9.268, 22.773], [5.139, 4.016, 23.876], [6.61, 11.016, 22.484], [6.693, 2.23, 18.828], [5.112, 0.598, 15.316], [9.139, 7.514, 22.288], [9.364, 11.107, 20.22], [9.09, 2.268, 24.246], [10.387, 7.515, 23.874], [10.388, 11.014, 23.875], [7.724, 2.265, 22.77], [1.554, 5.77, 18.854], [2.727, 9.142, 20.382], [4.169, 3.988, 20.151], [8.049, 4.065, 18.607], [9.139, 11.014, 22.288], [3.841, 9.268, 24.249], [6.8, 5.685, 18.989], [0.594, 7.574, 18.68], [3.84, 5.772, 24.25], [2.474, 5.768, 22.774], [4.168, 7.543, 20.164], [3.257, 6.976, 18.247], [1.031, 5.766, 24.296], [3.84, 2.269, 24.248], [9.09, 5.767, 24.247], [1.362, 7.517, 22.485], [7.35, 10.07, 14.527], [9.141, 4.016, 22.288], [6.284, 9.265, 24.294], [10.513, 9.323, 20.35], [6.612, 4.015, 22.485], [10.559, 2.428, 20.428], [5.138, 11.015, 23.875], [1.531, 2.254, 19.021], [8.046, 9.288, 20.645], [6.283, 2.265, 24.297], [5.306, 9.239, 20.484], [1.361, 4.016, 22.487], [1.362, 11.018, 22.486], [7.725, 5.765, 22.77], [7.974, 2.322, 20.597], [2.474, 2.267, 22.774], [9.508, 7.513, 20.176], [3.594, 6.23, 15.66], [7.724, 9.266, 22.771], [4.172, 10.972, 20.122], [2.738, 5.867, 20.562], [0.249, 4.044, 18.339], [3.89, 11.017, 22.29], [5.138, 7.515, 23.874], [6.611, 7.515, 22.483], [3.89, 7.518, 22.29], [7.992, 5.656, 20.679], [5.296, 5.834, 20.348], [1.032, 9.266, 24.298], [7.04, 6.582, 14.586], [2.758, 2.248, 20.642], [9.322, 4.033, 20.175], [0.461, 9.829, 16.721], [10.538, 5.7, 20.269], [1.032, 2.265, 24.298], [8.057, 11.066, 18.741], [6.283, 5.764, 24.296], [5.25, 2.21, 20.359], [2.755, 11.108, 18.639], [7.09, 3.488, 14.453], [9.255, 7.933, 15.031], [0.196, 9.86, 13.968], [5.56, 3.981, 18.689], [5.523, 7.759, 18.497], [2.301, 0.789, 14.968], [1.284, 5.65, 16.61], [5.557, 10.936, 18.617], [10.056, 7.622, 12.577], [0.835, 2.153, 16.667], [3.669, 9.274, 13.493], [7.434, 8.466, 15.372], [1.977, 8.869, 11.466], [9.072, 1.397, 15.258], [4.653, 7.062, 16.832], [0.367, 3.997, 16.398], [7.984, 5.061, 14.298], [1.319, 7.486, 14.517], [3.671, 10.147, 15.152], [8.069, 7.366, 18.831], [6.364, 1.532, 13.091], [0.271, 11.164, 18.78], [0.324, 0.584, 15.491], [7.525, 9.062, 17.034], [2.054, 5.72, 14.49], [3.226, 9.204, 16.535], [9.295, 4.698, 15.586], [6.788, 2.042, 16.69], [7.142, 1.535, 14.983]]}, "run_times": ["melt and quench of 2 cells with the learned potential PET-MAD, 64 runs (173 atoms): 2,261 to 5,002 s each on 4 vCPUs (AMD EPYC, Intel Xeon).", "r²SCAN relaxation, 128 runs (173 atoms): 143 to 1,154 s each on 16 vCPUs (AMD EPYC, Intel Xeon).", "HSE06 single point, 4 runs (173 atoms): 465 to 1,065 s each on 16 vCPUs (AMD EPYC, Intel Xeon)."]}